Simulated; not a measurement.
{"formula": "Mn2Sc2O7", "space_group": "Fd-3m", "property": "band gap", "method": {"name": "HSE06, without phonons or spin–orbit coupling", "program": "dft", "known_error": "In our tests on 44 magnetic insulators of 3d metals, HSE06 missed the measured gap, mostly an edge of absorption, by 0.7 eV on average, and was usually too wide."}, "notes": ["Excitations within a partly filled d shell can absorb light far below this gap.", "The remaining notes are on the crystal's structure and ground state.", "r²SCAN+U can choose the wrong magnetic order, or give one to a crystal that really has none."], "values": {"band_gap_eV": 2.89, "gap_type": "direct", "valence_top_at": "Γ", "conduction_bottom_at": "Γ", "least_direct_gap_eV": 2.89, "sizes_of_the_largest_moments_within_atomic_spheres_μB": {"Mn": 2.66}}, "structure": {"origin_choice": 2, "cell": {"a": 9.59}, "sites": [["Mn", "16c", 0, 0, 0], ["Sc", "16d", 0.5, 0.5, 0.5], ["O", "8b", 0.375, 0.375, 0.375], ["O", "48f", 0.3351, 0.125, 0.125]], "relaxed_in": "r²SCAN+U (U = 1.7 eV on Mn)", "starting_structure": "a calculated one from the Materials Project"}, "ground_state": {"method": "r²SCAN+U", "program": "dft", "energy_above_hull_meV_per_atom": 0, "band_gap_eV": 1.87, "magnetic_order": "ferromagnetic"}, "notes_on_the_results": {"notes": ["Both edges belong to the majority spin."]}, "run_times": {"this_property": ["HSE06 single point with band energies (22 atoms, 3×3×3 k-mesh, bands at 1 k-point, spin-polarised): 31 s on 16 vCPUs (AMD EPYC)."]}}